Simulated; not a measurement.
{"formula": "Pa2Np2S7", "space_group": "Cm", "property": "altermagnetism and spin splitting", "method": {"name": "r²SCAN", "program": "dft", "known_error": "Its classing of a given order agreed with a second analysis for all 137 antiferromagnets in our tests, so it is as sure as the calculated order and structure."}, "notes": ["The values leave out spin–orbit coupling.", "The remaining notes are on the crystal's structure and ground state.", "Few compounds of Pa have been made, so a missing competing phase is likelier than usual.", "A partly filled 5f shell has several states in r²SCAN, and a calculation can end in one that is up to 0.1 eV per atom above the lowest, with another gap and another ranking of the magnetic orders. An order of the 5f electrons can distort a crystal far more here than it really does: in our tests it strained a cubic one by 3.5%.", "The moments on protactinium and neptunium are the spins alone, without the orbital moment, which opposes the spin and is usually as large or larger. The real moments on protactinium and neptunium, and their order, may be quite different, or they may vanish.", "r²SCAN puts the filled 5f levels of protactinium and neptunium too high and the empty ones too low, so the real gap may be much wider than r²SCAN's.", "The ground state's two gaps alone don't show whether spin–orbit coupling has inverted the bands.", "With spin–orbit coupling a gap in r²SCAN is usually too narrow, unless the bands are inverted, so it needn't be nearer the real one than the gap without.", "r²SCAN can choose the wrong magnetic order, or give one to a crystal that really has none."], "structure": {"cell": {"a": 16.41, "b": 3.904, "c": 8.734, "beta": 119.66}, "sites": [["Pa", "2a", 0, 0, 0], ["Pa", "2a", 0.4818, 0, 0.4657], ["Np", "2a", 0.2358, 0, 0.4685], ["Np", "2a", 0.7298, 0, 0.9212], ["S", "2a", 0.1217, 0, 0.6305], ["S", "2a", 0.209, 0, 0.1268], ["S", "2a", 0.3472, 0, 0.8589], ["S", "2a", 0.5397, 0, 0.8274], ["S", "2a", 0.5896, 0, 0.2773], ["S", "2a", 0.8716, 0, 0.5311], ["S", "2a", 0.9136, 0, 0.2093]], "relaxed_in": "r²SCAN", "starting_structure": "a calculated one from the Alexandria database"}, "values": {"is_altermagnet": false, "largest_spin_moment_within_a_sphere_μB": 3.63}, "ground_state": {"method": "r²SCAN", "program": "dft", "energy_above_hull_meV_per_atom": 22, "magnetic_order": "antiferromagnetic"}, "notes_on_the_results": {"notes": ["In the calculated order, spins are parallel out to 3.90 Å, and opposed in all of the Np1–Pa1 pairs at 4.01 Å and in all of the Np2–Pa2 pairs at 4.05 Å. An element's sites are numbered as they come in the structure. The real crystal's pattern can be another.", "It isn't an altermagnet, since a translation takes one spin's atoms to the other's, which makes the two spins' bands the same at every k-point. None of the orders that were searched is one.", "The remaining notes are on the crystal's structure and ground state.", "The crystal's relaxation began in space group Imm2 with 11 atoms in the primitive cell, and didn't keep that symmetry."]}}